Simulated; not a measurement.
{"formula": "CsRb3P2O7", "space_group": "C2/m", "property": "band gap", "method": {"name": "HSE06, without phonons or spin–orbit coupling, but for the values that name the coupling", "program": "dft"}, "notes": ["Coordinates of k are in the reciprocal axes of the conventional cell."], "values": {"band_gap_eV": 6.25, "gap_type": "indirect", "valence_top_at": "zone-boundary point k = (0, 0, 0.5)", "conduction_bottom_at": "Γ", "least_direct_gap_eV": 6.29, "least_direct_gap_at": "Γ", "band_gap_with_spin_orbit_eV": 6.25}, "structure": {"cell": {"a": 10.385, "b": 6.55, "c": 7.264, "beta": 105.52}, "sites": [["Cs", "2a", 0, 0, 0], ["Rb", "2c", 0, 0, 0.5], ["Rb", "4i", 0.3255, 0, 0.2982], ["P", "4i", 0.3783, 0, 0.8004], ["O", "2b", 0, 0.5, 0], ["O", "4i", 0.2486, 0, 0.8583], ["O", "8j", 0.0995, 0.3081, 0.3063]], "relaxed_in": "r²SCAN", "starting_structure": "a calculated one from the Open Quantum Materials Database"}, "ground_state": {"method": "r²SCAN", "program": "dft", "energy_above_hull_meV_per_atom": 13, "band_gap_eV": 5.25, "magnetic_order": "none"}, "notes_on_the_results": {"notes": ["Spin–orbit coupling doesn't change the gap in r²SCAN on this structure, and so is taken not to change HSE06's."], "on_the_method": {"known_error": "In our tests on 19 crystals other than halides to which it gave over 6 eV, HSE06 missed the measured gap, mostly an edge of absorption, by 0.65 eV on average, and was usually too narrow."}}, "run_times": {"this_property": ["HSE06 single point with band energies (13 atoms, 3×3×3 k-mesh, bands at 7 k-points): 7 s on 16 vCPUs (AMD EPYC).", "r²SCAN+SOC single point with band energies (13 atoms, 48 k-points, with a search for the band edges over many further k-points): 7 s on 16 vCPUs (AMD EPYC).", "Together these used 3.7 vCPU-minutes.", "Of these, the runs added for a study of the band edges with spin–orbit coupling (methods run: r²SCAN+SOC) used 1.9 vCPU-minutes.", "A calculation may also rest on runs that weren't added for it."]}}